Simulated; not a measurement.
{"formula": "KTe3O6F", "space_group": "R-3", "property": "electric field gradients and quadrupole couplings", "method": {"name": "r²SCAN", "program": "dft", "known_error": "In our tests on 74 crystals, 83 quadrupole couplings of various elements lay typically 10% from the measured ones, and within 25% four times in five, though small ones can be far off."}, "notes": ["The gradients are for atoms at rest. Vzz is the tensor's principal value of largest size. A coupling is the size of eQVzz/h, for the isotope's tabulated quadrupole moment Q (Stone, IAEA, INDC(NDS)-0833, 2021). A site's number counts its element's sites in the structure's order.", "Spin–orbit coupling is left out, which can move the gradients at and beside Te. In our tests it moved some heavy elements' by next to nothing, and Bi's in Bi₂Se₃ by over half.", "The remaining notes are on the crystal's structure and ground state.", "The gap in r²SCAN is typically 20 to 30% too narrow, by our tests."], "structure": {"cell": {"a": 9.461, "c": 14.125}, "sites": [["K", "6c", 0, 0, 0.1541], ["Te", "18f", 0.018, 0.2649, 0.6291], ["O", "18f", 0.0343, 0.4749, 0.6213], ["O", "18f", 0.0363, 0.5705, 0.9204], ["F", "6c", 0, 0, 0.3431]], "relaxed_in": "r²SCAN", "starting_structure": "a measured one from the Crystallography Open Database"}, "values": {"sites": {"K": {"Vzz_1e21_V_per_m2": -0.6, "asymmetry": 0.0, "Vzz_axis": "along c (towards a neighbouring F)", "isotope": "39K", "quadrupole_coupling_size_MHz": 0.879, "highest_NQR_line_MHz": 0.44}, "Te": {"Vzz_1e21_V_per_m2": -52.7, "asymmetry": 0.15}, "O1": {"Vzz_1e21_V_per_m2": 11.6, "asymmetry": 0.46, "isotope": "17O", "quadrupole_coupling_size_MHz": 7.18, "highest_NQR_line_MHz": 2.07}, "O2": {"Vzz_1e21_V_per_m2": 11.6, "asymmetry": 0.47, "isotope": "17O", "quadrupole_coupling_size_MHz": 7.19, "highest_NQR_line_MHz": 2.08}, "F": {"Vzz_1e21_V_per_m2": -5.29, "asymmetry": 0.0}}}, "ground_state": {"method": "r²SCAN", "program": "dft", "energy_above_hull_meV_per_atom": 0, "magnetic_order": "none"}, "run_times": {"this_property": ["r²SCAN single point with electric field gradients (22 atoms, 5×5×5 k-mesh): 11 s on 16 vCPUs (AMD EPYC)."]}}